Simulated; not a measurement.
{"molecule": "Mg(EtCp)(NH2)", "what": "The cross section and rate for the ionisation of amido(ethylcyclopentadienyl)magnesium by electrons, with its polarisability, in the gas", "formula": "C7H11MgN", "ligands": {"EtCp": "ethylcyclopentadienyl", "NH2": "amido"}, "about": "Each species is calculated as one molecule in vacuum, in its lowest form found. Molecules are chosen to fill series, and some have never been made.", "series": ["The ions of Mg(NH2)X, in the gas", "The ions of Mg(EtCp)X, in the gas", "The ions of Mg(EtCp)₂₋ₙ(NH2)ₙ, in the gas"], "method": {"structure": "The lowest form found of the neutral, a singlet, from starts that the learned potential OrbMol-v2 proposed. It was relaxed in ωB97X-D3(BJ), in PySCF.", "cross_section": "The binary-encounter-Bethe (BEB) model of Kim and Rudd (Phys. Rev. A 50, 3954), a formula with no fitted constant, on the binding and kinetic energies of Hartree–Fock orbitals from PySCF 2.15.1. Those are in def2-TZVP. The level with the largest share (53%) of the orbital that ωB97X-D3(BJ)'s ion lacks is moved to ωB97M-V's vertical ionisation energy, as is any that lies above that, and the others keep Hartree–Fock's energies, which are often too deep. The rates depend strongly on those levels, so they're rougher than the peak. It's the total over all the ions that a collision gives, but leaves out excitation followed by autoionisation. Orbitals of like energies are listed together. Atoms beyond Ne have that basis uncontracted, and SBKJC core potentials, after Huo and Kim (Chem. Phys. Lett. 319, 576). Ionisation from those cores is left out.", "on_G₀W₀'s_levels": "The same sum, on ωB97X-D3(BJ)'s orbitals in that basis, with their binding energies from PySCF's G₀W₀ (density-fitted, by analytic continuation), and with no level moved. Each estimates a band of the photoelectron spectrum, without spin–orbit coupling, though beyond about 20 eV a real band often breaks up into satellites. Levels that DFT puts deeper than 40 eV only keep DFT's energies, and are marked so. A level's make-up is Löwdin's, in the free atoms' orbitals.", "dipole_and_polarisability": "ωB97M-V without its VV10 term, in PySCF, with all electrons in x2c-TZVPPall and diffuse functions. The polarisability is the electronic part alone, from the dipole in small static fields."}, "checks_against_measurements": ["On 13 measured peak cross sections of main-group molecules (etchants, CO2 and halides of Si, Ga, Ge and Sn), BEB on Hartree–Fock's levels is off by a mean of 1.54 Å² (20.6%), and it misses the limits that were set beforehand (20% in values, 50% in their differences, and 85% of those with the right sign). Its mean signed error is -9.8%, and its largest is 3.71 Å². Its differences between related molecules are 38% off, and 10 of the 11 that are clearly not zero have the right sign. On those 13, BEB on G₀W₀'s levels is off by 22.7%, and misses the limits too. On 7 more (alcohols, oxides of nitrogen and C2H2), which are too few to judge, the two are off by 12.5% and 20.6%, or 16.1% and 19.5% with a rough value for SiMe4.", "The rates, and the cross sections away from the peak, aren't checked.", "On 240 measured photoelectron bands up to 20 eV, of 50 small closed-shell molecules with no metal (matched in order), G₀W₀ is off by a mean of 0.24 eV (1.6%) and at most 1.0 eV, which passes the limit of 3% that was set beforehand. On 58 measured first bands of closed shells, many with heavy atoms, G₀W₀ is off by a mean of 0.15 eV (1.3%) and at most 0.5 eV, which passes the limit of 3% that was set beforehand. Radicals' aren't checked.", "On 16 measured polarisabilities (of hydrides, halides, three metallocenes and OsO4), ωB97M-V is off by a mean of 0.31 Å³ (3.6%), which passes the limit of 6% that was set beforehand, as do its trends. It had no case like this one, so this counts as unchecked."], "vertical_ionisation_energy_eV": {"ωB97M-V": 8.2, "PBE0-D3(BJ)": 7.76, "r²SCAN-D4": 7.55, "B2GP-PLYP-D3(BJ)": 8.18, "CCSD(T)": 8.25}, "Hartree–Fock_orbitals_[binding_eV,kinetic_eV,electrons]": [[8.5, 30.6, 2, "moved to the ionisation energy"], [8.8, 28.2, 2], [9.2, 34.7, 2], [12.7, 36.5, 2], [13.1, 33.0, 2], [13.3, 35.7, 2], [13.9, 31.1, 2], [14.4, 34.8, 2], [14.8, 32.2, 4], [15.0, 29.1, 2], [15.6, 34.1, 2], [16.0, 28.6, 2], [16.7, 24.9, 2], [18.5, 29.7, 2], [19.6, 32.5, 2], [20.2, 34.8, 2], [23.0, 35.9, 2], [25.9, 40.3, 4], [28.3, 48.6, 2], [28.6, 36.0, 2], [32.0, 37.2, 2], [305.6, 435.9, 14], [420.9, 601.9, 2]], "BEB_cross_section_Å²": {"10 eV": 0.746, "12 eV": 1.87, "15 eV": 3.8, "20 eV": 8.21, "30 eV": 14.7, "50 eV": 20.0, "70 eV": 21.0, "100 eV": 20.3, "200 eV": 16.0, "500 eV": 9.29, "1000 eV": 5.61}, "its_peak": {"eV": 72, "Å²": 21.0}, "BEB_rate_coefficient_for_Maxwellian_electrons_m³_per_s": {"kT = 2 eV": {"value": 9.4e-16, "with_the_methods'_highest_and_lowest_ionisation_energies": [9.3e-16, 1.2e-15]}, "kT = 3 eV": {"value": 5.9e-15, "with_the_methods'_highest_and_lowest_ionisation_energies": [5.9e-15, 6.8e-15]}, "kT = 5 eV": {"value": 3.2e-14, "with_the_methods'_highest_and_lowest_ionisation_energies": [3.2e-14, 3.5e-14]}, "kT = 10 eV": {"value": 1.5e-13, "with_the_methods'_highest_and_lowest_ionisation_energies": [1.5e-13, 1.6e-13]}}, "on_G₀W₀'s_levels": {"G₀W₀_levels_[binding_eV,kinetic_eV,electrons,make-up]": [[8.3, 37.8, 2, "84% N 2p"], [8.6, 31.0, 2, "85% C 2p"], [8.8, 29.2, 2, "94% C 2p"], [11.8, 37.5, 2, "73% N 2p"], [12.3, 35.2, 4, "68% C 2p, 29% H 1s"], [12.9, 32.1, 2, "73% C 2p, 21% H 1s"], [13.2, 35.8, 2, "75% C 2p, 22% H 1s"], [13.6, 33.8, 4, "73% C 2p, 24% H 1s"], [13.8, 28.1, 2, "79% C 2p"], [14.7, 28.5, 2, "74% C 2p"], [14.8, 34.8, 2, "64% N 2p, 34% H 1s"], [15.5, 25.4, 2, "66% C 2p, 27% H 1s"], [16.8, 31.1, 2, "64% C 2p, 21% H 1s"], [17.6, 32.0, 2, "53% C 2p, 26% H 1s"], [18.0, 35.3, 2, "52% C 2p, 23% C 2s"], [20.4, 36.8, 2, "38% C 2s, 31% C 2p"], [22.3, 41.1, 4, "54% C 2s, 30% C 2p"], [24.6, 49.4, 2, "63% N 2s, 32% H 1s"], [24.7, 36.7, 2, "60% C 2s, 20% H 1s"], [26.9, 37.8, 2, "66% C 2s, 24% C 2p"], [279.6, 435.5, 14, "99% C 1s", "DFT's"], [389.8, 601.5, 2, "100% N 1s", "DFT's"]], "BEB_cross_section_Å²": {"10 eV": 0.806, "12 eV": 1.95, "15 eV": 4.57, "20 eV": 9.73, "30 eV": 17.0, "50 eV": 22.6, "70 eV": 23.5, "100 eV": 22.6, "200 eV": 17.6, "500 eV": 10.2, "1000 eV": 6.13}, "its_peak": {"eV": 70, "Å²": 23.5}, "BEB_rate_coefficient_for_Maxwellian_electrons_m³_per_s": {"kT = 2 eV": 1e-15, "kT = 3 eV": 6.8e-15, "kT = 5 eV": 3.8e-14, "kT = 10 eV": 1.8e-13}, "agreement": "Its first level, at 8.31 eV, is 1% above ωB97M-V's vertical ionisation energy. Its peak is 12% above that on Hartree–Fock's levels, and its rate at kT = 3 eV is 14% above theirs."}, "in_ωB97M-V": {"dipole_moment_D": 0.78, "mean_polarisability_Å³": 16.2}, "atoms_in_ωB97X-D3(BJ)_Å": "Mg 0.000 0.000 0.000; C -0.834 -0.577 2.068; C -0.894 -1.733 1.243; C -2.145 -2.460 0.811; C -2.313 -2.538 -0.710; C 0.445 -2.072 0.890; C 1.325 -1.136 1.509; C 0.534 -0.207 2.234; H -1.694 -0.077 2.518; H -3.018 -1.953 1.254; H -2.136 -3.480 1.232; H -3.236 -3.071 -0.988; H -2.361 -1.529 -1.156; H -1.468 -3.070 -1.177; H 0.749 -2.927 0.284; H 2.414 -1.143 1.448; H 0.907 0.622 2.837; N -0.193 1.074 -1.546; H -0.324 2.075 -1.571; H -0.124 0.759 -2.503", "run_times": ["ωB97X-D3(BJ) relaxations of a neutral species, with its vibrations, and its single points in four functionals and with spin–orbit coupling, and its ions at that structure, its Hartree–Fock orbitals and its dipole in small fields, in PySCF (20 atoms): 2,129 s on 8 vCPUs (Intel Xeon).", "ωB97X-D3(BJ) single points of a neutral and its cation, with the neutral's Hartree–Fock orbitals and G0W0 levels, in PySCF (20 atoms): 134 s on 8 vCPUs (AMD EPYC)."]}